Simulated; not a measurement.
{"formula": "CsCu2TcCl8", "space_group": "C2/m", "property": "magnetic ground state among collinear orders", "method": {"name": "r²SCAN+U+rVV10 (U = 3 eV on Cu)", "program": "dft", "known_error": "It can choose the wrong order, or give one to a crystal that really has none, and on three antiferromagnets of divalent Cu in our tests, r²SCAN with a U made the strongest coupling 1.3 to 1.9 times the measured one. Its competing phases and elements may have used any of our builds. Put on one zero, their energies agreed within 0.13 meV per atom in nine of ten, but about one magnetic run in fifty ended in another state."}, "notes": ["The moments are spins alone, and a site's is that within a sphere whose radius is about 0.4 of its atom's shortest bond. That holds only a third to three quarters of a 4d or 5d ion's spin.", "A label such as Cl2 counts that element's sites, in the structure's order."], "caution": "Some of these results are doubtful; see the notes after them.", "values": {"magnetic_order": "ferromagnetic", "kind_of_order_is_decided_in_this_method": false, "net_moment_μB_per_formula_unit": 2.0, "magnetisation_T": 0.076, "site_moments_μB": {"Cu": -0.22, "Tc": 1.97, "Cl2": -0.12, "Cl3": 0.04}}, "structure": {"cell": {"a": 9.919, "b": 6.763, "c": 9.383, "beta": 101.39}, "sites": [["Cs", "2a", 0, 0, 0], ["Cu", "4i", 0.3727, 0, 0.7033], ["Tc", "2c", 0, 0, 0.5], ["Cl", "4i", 0.2344, 0, 0.484], ["Cl", "4i", 0.3398, 0, 0.9235], ["Cl", "8j", 0.0396, 0.2451, 0.6826]], "relaxed_in": "r²SCAN+U+rVV10 (U = 3 eV on Cu)", "starting_structure": "a calculated one from the Alexandria database"}, "ground_state": {"method": "r²SCAN+U+rVV10", "program": "dft", "energy_above_hull_meV_per_atom": 93}, "notes_on_the_results": {"notes": ["By their coarse meshes of k-points, the list's energies can be several meV off.", "The magnetic order is undecided, since the lowest states are too close to rank with confidence. One of them has opposed spins and no net moment, and the values are for another.", "This is the lowest state found from 26 collinear starts. The list's distances and energies, per Tc, are from rougher runs with fewer k-points, on one structure close to the final one. With the two compared states relaxed and with the full k-points, the best other state lies 3.0 meV per Tc higher. The list leaves out further states, from +37 up.", "The electrons with a U may settle in several states, and this is the lowest that a search found in this cell.", "The crystal has moments on Tc, which has no U, and in our tests on such compounds so narrow a gap in r²SCAN+U+rVV10 was typically a seventh of HSE06's."]}}